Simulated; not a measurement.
{"formula": "Pd12Au3Ga", "space_group": "P4/mmm", "property": "relaxed structure and formation energy", "method": {"name": "r²SCAN", "program": "dft", "known_error": "On alloys and other crystals with few anions or none in our tests, it missed measured formation enthalpies by 0.05 eV per atom and volumes by 1.5% on average. Its competing phases and elements may have used any of our builds. Put on one zero, their energies agreed within 0.13 meV per atom in nine of ten, but about one magnetic run in fifty ended in another state."}, "notes": ["A learned potential took the relaxation's first steps, and DFT finished it. No distortion of lower symmetry was looked for, except any that an order of spins or orbitals brings, so the crystal may be unstable against one.", "The values with spin–orbit coupling rest on a further run, with no atom moved and the spins started along c. All the others leave it out.", "The hull is built from a list of measured and predicted phases of these elements, in the same method. Most of those were relaxed by a learned potential and then loosely by DFT, which in a few left the potential's cell as it was.", "In our tests the cohesive energies of 22 transition metals missed by 0.4 eV per atom on average, and a compound carries its elements' errors in proportion.", "The states at the Fermi level are averaged over about 0.1 eV.", "A label such as Pd1 counts that element's sites, in the structure's order.", "The formation energy is relative to fcc Pd (ferromagnetic in r²SCAN, unlike the real metal; the moments lower that metal by about 10 meV per Pd atom), fcc Au and α-Ga.", "Our list of phases has no other structure of this formula, so none was compared."], "caution": "Some of these results are doubtful; see the notes after them.", "structure": {"cell": {"a": 3.972, "c": 15.525}, "sites": [["Pd", "1a", 0, 0, 0], ["Pd", "1b", 0, 0, 0.5], ["Pd", "2g", 0, 0, 0.2542], ["Pd", "4i", 0, 0.5, 0.1272], ["Pd", "4i", 0, 0.5, 0.3826], ["Au", "1c", 0.5, 0.5, 0], ["Au", "2h", 0.5, 0.5, 0.2546], ["Ga", "1d", 0.5, 0.5, 0.5]], "relaxed_in": "r²SCAN", "before_relaxation": {"source": "a calculated one from the Alexandria database", "space_group": "P4/mmm", "cell": {"a": 4.005, "c": 15.73}, "sites": [["Pd", "1a", 0, 0, 0], ["Pd", "1b", 0, 0, 0.5], ["Pd", "2g", 0, 0, 0.2539], ["Pd", "4i", 0, 0.5, 0.1271], ["Pd", "4i", 0, 0.5, 0.3823], ["Au", "1c", 0.5, 0.5, 0], ["Au", "2h", 0.5, 0.5, 0.2544], ["Ga", "1d", 0.5, 0.5, 0.5]]}}, "values": {"formation_energy_eV_per_atom": -0.164, "energy_above_hull_meV_per_atom": 9, "cohesive_energy_eV_per_atom": 4.06, "band_gap_eV": 0.0, "states_at_fermi_level_per_eV_per_atom": 1.02, "unenhanced_sommerfeld_coefficient_mJ_per_K2_per_mol_of_atoms": 2.39, "density_g_per_cm3": 13.13, "volume_Å3_per_atom": 15.31, "magnetic_order": "ferromagnetic", "kind_of_order_is_decided_in_this_method": false, "net_moment_μB_per_formula_unit": 0.61, "formation_energy_with_spin_orbit_eV_per_atom": -0.17, "band_gap_with_spin_orbit_eV": 0.0, "states_at_fermi_level_with_spin_orbit_per_eV_per_atom": 1.05, "dimensions_of_bonding": 3, "is_polar": false, "nearest_neighbours_Å": {"Pd–Ga": 2.7, "Pd–Pd": 2.7, "Pd–Au": 2.8}, "neighbours": {"Pd1, Pd3 and Pd4": "8 Pd at 2.80 to 2.81 Å and 4 Au at 2.80 to 2.81 Å [cuboctahedron]", "Pd2": "8 Pd at 2.70 Å and 4 Ga at 2.81 Å [cuboctahedron]", "Pd5": "8 Pd (2 at 2.70 and 6 at 2.81 Å), 2 Ga at 2.70 Å and 2 Au at 2.81 Å [cuboctahedron]", "Au1 and Au2": "12 Pd at 2.80 to 2.81 Å [cuboctahedron]", "Ga": "12 Pd (8 at 2.70 and 4 at 2.81 Å) [cuboctahedron]"}, "shortest_distances_of_other_pairs_Å": {"Au–Ga": 3.81, "Au–Au": 3.95, "Ga–Ga": 3.97}, "lowest_mixture_of_other_formulas": [{"formula": "Pd3Au", "space_group": "Pm-3m", "share_of_atoms": 0.5, "formation_energy_eV_per_atom": -0.055, "structure_is_from": "the Materials Project"}, {"formula": "Pd5Ga", "space_group": "Pnma", "share_of_atoms": 0.375, "formation_energy_eV_per_atom": -0.351, "structure_is_by_analogy": true}, {"formula": "PdAu", "space_group": "I4_1/amd", "share_of_atoms": 0.125, "formation_energy_eV_per_atom": -0.111, "structure_is_from": "our own calculations"}], "energy_above_that_mixture_meV_per_atom": 9}, "notes_on_the_results": {"notes": ["Its moments are too faint for the states to be ranked, so the kind of order isn't decided.", "The relaxed crystal is itself among the listed phases, one from Alexandria.", "DFT often gives a metal weak moments that the real one lacks, so this one's may not be real."]}, "run_times": {"relaxation_and_ground_state": ["The learned potential PET-MAD, first guess at the structure, which DFT may not use (16 atoms): 15 s on 4 vCPUs (AMD EPYC).", "r²SCAN single point, 2 runs (16 atoms): 14 s (243 k-points, light settings) and 15 s (32 k-points, spin-polarised) on 4 vCPUs (AMD EPYC).", "r²SCAN single point, 12 runs (16 atoms, spin-polarised): from 11 s (243 k-points, light settings) to 38 s (864 k-points) on 16 vCPUs, summing to 3.5 min.", "r²SCAN relaxation, 2 runs (16 atoms, 196 k-points, spin-polarised, 5 steps): 22 to 24 s each on 16 vCPUs (AMD EPYC).", "r²SCAN single point with band energies (16 atoms, 864 k-points, bands at 111 k-points, spin-polarised): 1.9 min on 16 vCPUs (Intel Xeon).", "r²SCAN single point with density of states (16 atoms, 98 k-points, 784-point k-mesh for the density of states, spin-polarised): 23 s on 16 vCPUs (AMD EPYC).", "r²SCAN+SOC single point with density of states (16 atoms, 98 k-points, 784-point k-mesh for the density of states): 67 s on 16 vCPUs (AMD EPYC).", "Together these used 2.1 vCPU-hours."]}}